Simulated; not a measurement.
{"conductor": "Ru (hcp)", "space_group": "P6_3/mmc (194)", "shape": "a free-standing (10-10) film with both faces ending in Ru that, as cut, lies 0.78 Å above the next layer", "atoms_in_the_bare_cut's_repeat": "Ru4", "nominal_thickness_nm_at_r²SCAN's_lattice": 0.47, "series": ["The (10-10) films of Ru (hcp) with both faces ending in Ru that, as cut, lies 0.78 Å above the next layer"], "about": "The ballistic conductance counts the channels that are open along the current, with the atoms at rest. It's the most that this perfect periodic structure could pass, with ideal contacts, and isn't a resistivity: a real line conducts far less once it's longer than a mean free path, and roughness can scatter its surface's states most.", "method": "Plane-wave PAW DFT in VASP, in r²SCAN, PBEsol, RPBE and PBEsol+SOC, at 450 eV, with the datasets Ru_pv, about 15 Å of vacuum and no dipole correction. The structure is r²SCAN's, and in PBEsol and RPBE it's scaled evenly to that method's own bulk volume, without being relaxed again. PBEsol+SOC adds spin–orbit coupling to PBEsol's converged potential, without further self-consistency. The self-consistent run, which gives the work function, has a Gaussian smearing of 0.06 eV, and k-points that span 60 Å or more. In its fixed potential we took the bands and their slopes at 1499 k-points in r²SCAN, on a mesh that is 3 times as fine near the Fermi level. Our own script then continued each level linearly across its cell of that mesh, found the chemical potential at 300 K, and averaged the number of open channels over the electrons' energies. The bulk's values are calculated likewise, along the same direction. The nominal thickness is that of a layer that holds the conductor's atoms at the bulk's mean volume for an atom. The excess energy is at 0 K, over as much of the bulk crystal as its atoms make. 1 fΩ m² is 10⁻¹⁵ Ω m², and one quantum is 77.5 µS.", "structure_found_by": "It's a flat cut through the crystal. It keeps r²SCAN's bulk lattice along its plane, in the shortest repeat. PBEsol relaxed all its atoms, both as cut and from a shaken start with no symmetry. The shaken one ended no lower, to within 4 meV, so r²SCAN then relaxed the other. Longer repeats and other packings weren't searched, so it needn't be the lowest form, and a real film might reconstruct or break up. r²SCAN's relaxation has 0.1 eV of smearing, and k-points that span 40 Å or more. With those it also tried a start with parallel moments and one with mixed signs. No moment of 0.1 μB stayed that lowers the cell by 3 meV, so the final runs start with no spin.", "tests": "Our sums gave free electrons' exact conductance within 1% in one, two and three dimensions, but they can miscount at a node or a small gap, usually upwards, unless the mesh there is very fine. Several metals' bulk conductances are within about 1% of those that a second code, our DFT code, gave by another method, and CoSi's and CuAl2's within 3%. A finer mesh moved most tested bulks' by at most about 1%. In seven films, of Cu, Ru, Mo, NiAl, MoP, CoSi and NbAs, a cutoff of 600 eV, 5 Å more vacuum, denser k-points or a finer mesh for the bands moved r²SCAN's conductance by at most 1.1%, its excess energy by 0.4% and its work function by 0.03 eV (0.7%). ", "lab_check": "The conductance hasn't been checked against measurements. The work functions missed our check, on 24 clean faces of ten elements, in films of 1.5 nm or more, against Derry, Kern and Worth's recommended values (as arXiv:1902.07811 quotes them). On average r²SCAN's were 0.28 eV (5.9%) off, PBEsol's 0.20 eV (4.2%) and RPBE's 0.41 eV (8.7%), mostly too low, where our mark was 5%. Their changes between faces were 38 to 43% off, against a mark of 35%, though about 89% had the right sign.", "results": {"r²SCAN": {"ballistic_conductance_along": {"[1-210]": {"in_quanta_of_2e2_over_h_per_nm_of_width": 9.08, "per_area_of_the_cross_section_per_fOhm_m2": 1.5, "the_bulk's_per_fOhm_m2": 1.46, "over_the_bulk's": 1.03, "quanta_with_the_chemical_potential_shifted_by_eV": {"-0.2": 9.26, "-0.1": 8.85, "+0.1": 8.77, "+0.2": 7.36}, "conductivity_over_the_bulk's_if_all_states_had_one_lifetime": 0.656}, "[0001]": {"in_quanta_of_2e2_over_h_per_nm_of_width": 11.8, "per_area_of_the_cross_section_per_fOhm_m2": 1.94, "the_bulk's_per_fOhm_m2": 1.68, "over_the_bulk's": 1.16, "quanta_with_the_chemical_potential_shifted_by_eV": {"-0.2": 10.6, "-0.1": 9.87, "+0.1": 12.4, "+0.2": 9.97}, "conductivity_over_the_bulk's_if_all_states_had_one_lifetime": 0.751}}, "density_of_states_at_the_chemical_potential_per_eV_and_atom_of_the_conductor": 1.38, "the_bulk's_density_of_states": 0.771, "work_function_eV": 4.91, "excess_energy_eV_per_atom": 1.09, "excess_energy_per_nominal_surface_J_m2": 3.02}, "PBEsol": {"lengths_scaled_by": 0.9942, "ballistic_conductance_along": {"[1-210]": {"in_quanta_of_2e2_over_h_per_nm_of_width": 9.27, "per_area_of_the_cross_section_per_fOhm_m2": 1.54, "the_bulk's_per_fOhm_m2": 1.47, "over_the_bulk's": 1.05, "quanta_with_the_chemical_potential_shifted_by_eV": {"-0.2": 9.63, "-0.1": 9.16, "+0.1": 9.02, "+0.2": 7.67}, "conductivity_over_the_bulk's_if_all_states_had_one_lifetime": 0.674}, "[0001]": {"in_quanta_of_2e2_over_h_per_nm_of_width": 11.6, "per_area_of_the_cross_section_per_fOhm_m2": 1.92, "the_bulk's_per_fOhm_m2": 1.69, "over_the_bulk's": 1.13, "quanta_with_the_chemical_potential_shifted_by_eV": {"-0.2": 10.8, "-0.1": 9.99, "+0.1": 12.6, "+0.2": 9.94}, "conductivity_over_the_bulk's_if_all_states_had_one_lifetime": 0.726}}, "density_of_states_at_the_chemical_potential_per_eV_and_atom_of_the_conductor": 1.39, "the_bulk's_density_of_states": 0.777, "work_function_eV": 5.0, "excess_energy_eV_per_atom": 1.155, "excess_energy_per_nominal_surface_J_m2": 3.24}, "RPBE": {"lengths_scaled_by": 1.0099, "ballistic_conductance_along": {"[1-210]": {"in_quanta_of_2e2_over_h_per_nm_of_width": 9.07, "per_area_of_the_cross_section_per_fOhm_m2": 1.48, "the_bulk's_per_fOhm_m2": 1.43, "over_the_bulk's": 1.03, "quanta_with_the_chemical_potential_shifted_by_eV": {"-0.2": 9.48, "-0.1": 8.89, "+0.1": 8.66, "+0.2": 7.04}, "conductivity_over_the_bulk's_if_all_states_had_one_lifetime": 0.658}, "[0001]": {"in_quanta_of_2e2_over_h_per_nm_of_width": 11.5, "per_area_of_the_cross_section_per_fOhm_m2": 1.88, "the_bulk's_per_fOhm_m2": 1.65, "over_the_bulk's": 1.14, "quanta_with_the_chemical_potential_shifted_by_eV": {"-0.2": 10.7, "-0.1": 9.78, "+0.1": 12.3, "+0.2": 9.2}, "conductivity_over_the_bulk's_if_all_states_had_one_lifetime": 0.73}}, "density_of_states_at_the_chemical_potential_per_eV_and_atom_of_the_conductor": 1.53, "the_bulk's_density_of_states": 0.845, "work_function_eV": 4.72, "excess_energy_eV_per_atom": 0.95, "excess_energy_per_nominal_surface_J_m2": 2.58}, "PBEsol+SOC": {"lengths_scaled_by": 0.9942, "ballistic_conductance_along": {"[1-210]": {"in_quanta_of_2e2_over_h_per_nm_of_width": 8.61, "per_area_of_the_cross_section_per_fOhm_m2": 1.43, "the_bulk's_per_fOhm_m2": 1.46, "over_the_bulk's": 0.981, "quanta_with_the_chemical_potential_shifted_by_eV": {"-0.2": 9.05, "-0.1": 8.53, "+0.1": 8.41, "+0.2": 7.32}, "conductivity_over_the_bulk's_if_all_states_had_one_lifetime": 0.612}, "[0001]": {"in_quanta_of_2e2_over_h_per_nm_of_width": 10.7, "per_area_of_the_cross_section_per_fOhm_m2": 1.78, "the_bulk's_per_fOhm_m2": 1.66, "over_the_bulk's": 1.07, "quanta_with_the_chemical_potential_shifted_by_eV": {"-0.2": 9.94, "-0.1": 8.64, "+0.1": 11.8, "+0.2": 9.42}, "conductivity_over_the_bulk's_if_all_states_had_one_lifetime": 0.657}}, "density_of_states_at_the_chemical_potential_per_eV_and_atom_of_the_conductor": 1.4, "the_bulk's_density_of_states": 0.78}}, "agreement_on_the_conductance_per_area": {"[1-210]": {"range_across_methods_as_percent_of_their_mean": 7, "it_is": "within 3% of the bulk's in at least one method"}, "[0001]": {"range_across_methods_as_percent_of_their_mean": 9, "it_is": "above the bulk's in every method"}}, "inside_the_film": {"about": "In r²SCAN. The shares of the conductance along [1-210] weigh each state by its projections on the atoms' spheres, which favour d orbitals.", "layers": 4, "spacings_of_the_top_layers_in_the_bulk_and_here_A": [[0.782, 0.623], [1.564, 1.57], [0.782, 0.623]], "percent_of_the_conductance_by_layer_from_the_top": [["Ru", 24.2], ["Ru", 25.8], ["Ru", 25.8], ["Ru", 24.2]]}, "structure_in_r²SCAN": {"repeat_A": [[2.7086, 0.0, 0.0], [0.0, 4.2646, 0.0]], "currents'_directions": {"[1-210]": [1.0, 0.0, 0.0], "[0001]": [0.0, 1.0, 0.0]}, "atoms_A": [["Ru", 0.0, 5.331, 7.642], ["Ru", 1.354, 3.198, 8.265], ["Ru", 1.354, 5.331, 9.835], ["Ru", 0.0, 3.198, 10.458]]}, "run_times": ["r²SCAN relaxation of a bulk crystal, in VASP, 2 runs (2 atoms): 24 to 67 s each on 16 vCPUs (AMD EPYC).", "r²SCAN bands of a bulk crystal, in VASP (2 atoms): 178 s on 16 vCPUs (AMD EPYC).", "PBEsol relaxation of a bulk crystal, in VASP, 2 runs (2 atoms): 9 to 29 s each on 16 vCPUs (AMD EPYC).", "PBEsol bands of a bulk crystal, in VASP (2 atoms): 74 s on 16 vCPUs (AMD EPYC).", "RPBE relaxation of a bulk crystal, in VASP, 2 runs (2 atoms): 18 to 44 s each on 16 vCPUs (AMD EPYC, Intel Xeon).", "RPBE bands of a bulk crystal, in VASP (2 atoms): 67 s on 16 vCPUs (AMD EPYC).", "PBEsol bands with spin–orbit coupling of a bulk crystal, in VASP (2 atoms): 340 s on 16 vCPUs (AMD EPYC).", "PBEsol relaxation of a film, in VASP, 2 runs (4 atoms): 37 to 155 s each on 16 vCPUs (AMD EPYC, Intel Xeon).", "r²SCAN relaxation of a film, in VASP (4 atoms): 144 s on 16 vCPUs (AMD EPYC).", "r²SCAN single point of a film, in VASP, 2 runs (4 atoms): 162 to 295 s each on 16 vCPUs (AMD EPYC).", "r²SCAN bands of a film, in VASP (4 atoms): 2,068 s on 16 vCPUs (AMD EPYC).", "r²SCAN single point of a bulk crystal, in VASP (2 atoms): 294 s on 16 vCPUs (AMD EPYC).", "PBEsol bands of a film, in VASP (4 atoms): 739 s on 16 vCPUs (AMD EPYC).", "PBEsol single point of a bulk crystal, in VASP (2 atoms): 55 s on 16 vCPUs (AMD EPYC).", "RPBE bands of a film, in VASP (4 atoms): 385 s on 16 vCPUs (AMD EPYC).", "RPBE single point of a bulk crystal, in VASP (2 atoms): 94 s on 16 vCPUs (AMD EPYC).", "PBEsol bands with spin–orbit coupling of a film, in VASP (4 atoms): 4,254 s on 16 vCPUs (AMD EPYC)."]}